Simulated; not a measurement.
{"series": "Substitutes for C, and its vacancy, at the 30° Shockley partial (Si core) in 3C-SiC", "what_changes": "the defect", "about": "These values are gathered from the members' own records, and the series may have further members that aren't given here. A pair of members is compared in the methods that have both. The methods disagree on it if two put it in opposite orders, each by more than any stated margin, and it's otherwise too close to tell if one is within that margin. Signs are counted likewise. A percentage is null where the mean size is within the margin. Agreement between methods doesn't show that they're right.", "quantities": [{"quantity": "the binding energy at the best place found, with the Fermi level at mid-gap unless a note says otherwise, in eV (positive for attraction)", "methods_and_checks": ["Plane-wave PAW DFT, on periodic arrays of dislocations 1 to 4 nm apart. r²SCAN relaxed the structures, and the other methods are single points. This kind of calculation missed its small check against measurements. In Si, r²SCAN binds neutral O 44% and neutral B 90% more strongly than measured, and neutral Au 53% more weakly, though measurements average over sites. A weaker check of sites, mostly against images of nitride alloys, passed with 9 of 10: in eight cases in GaN, AlN and diamond (four from one experiment) r²SCAN puts the solute on the observed side of the core, as its size alone would, and in GaN it picks the dislocation that gathers more Al, but not the one that gathers more Mg. Binding energies in other hosts, and the charge levels, are unchecked."], "members": [{"member": "vacancy", "note": "Its charge is +1 at the core and +2 in the perfect crystal.", "r²SCAN": 1.23, "HSE06": 1.03, "dielectric-dependent r²SCAN hybrid": 1.17}, {"member": "B", "note": "Its charge is +1 at the core and −1 in the perfect crystal.", "r²SCAN": 1.0, "HSE06": 1.21, "dielectric-dependent r²SCAN hybrid": 1.11}, {"member": "N", "note": "Its charge is +1 at the core and +1 in the perfect crystal.", "r²SCAN": 0.28, "HSE06": 0.28, "dielectric-dependent r²SCAN hybrid": 0.29}, {"member": "O", "note": "Its charge is +2 at the core and +2 in the perfect crystal.", "r²SCAN": 0.44, "HSE06": 0.42, "dielectric-dependent r²SCAN hybrid": 0.48}, {"member": "F", "note": "Its charge is +1 at the core and +2 in the perfect crystal. Its record lists doubts.", "r²SCAN": 1.77, "HSE06": 1.65, "dielectric-dependent r²SCAN hybrid": 1.84}, {"member": "Si", "r²SCAN": 1.42, "HSE06": 1.43, "dielectric-dependent r²SCAN hybrid": 1.46}, {"member": "P", "note": "Its charge is +1 at the core and +1 in the perfect crystal.", "r²SCAN": 0.98, "HSE06": 0.97, "dielectric-dependent r²SCAN hybrid": 1.0}, {"member": "S", "note": "Its charge is +2 at the core and +2 in the perfect crystal.", "r²SCAN": 0.81, "HSE06": 0.79, "dielectric-dependent r²SCAN hybrid": 0.82}, {"member": "Cl", "note": "Its charge is +3 at the core and +3 in the perfect crystal.", "r²SCAN": 1.03, "HSE06": 1.0, "dielectric-dependent r²SCAN hybrid": 1.04}], "agreement": {"margin": 0.03, "all methods": {"on_each_member's_sign": {"agree": 9, "disagree": 0}, "on_each_pair's_order": {"agree": 31, "disagree": 1, "too_close_to_tell": 4}}, "HSE06 against r²SCAN": {"on_each_member's_sign": {"agree": 9, "disagree": 0}, "on_each_pair's_order": {"agree": 31, "disagree": 1, "too_close_to_tell": 4}, "mean_difference": -0.02, "mean_absolute_difference_as_percent_of_the_mean_size": 6.9, "mean_absolute_difference_in_changes_between_members_as_percent_of_their_mean_size": 21.5}, "dielectric-dependent r²SCAN hybrid against r²SCAN": {"on_each_member's_sign": {"agree": 9, "disagree": 0}, "on_each_pair's_order": {"agree": 34, "disagree": 0, "too_close_to_tell": 2}, "mean_difference": 0.0278, "mean_absolute_difference_as_percent_of_the_mean_size": 4.1, "mean_absolute_difference_in_changes_between_members_as_percent_of_their_mean_size": 9.7}}}]}